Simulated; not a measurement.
{"formula": "GeS2", "space_group": "P2_1/c", "property": "relaxed structure and ground state", "method": {"name": "revPBE", "program": "dft", "in_general": "The crystal is relaxed with density functional theory in a plane-wave PAW code, using revPBE, a GGA functional, with spin. DFT starts from a learned potential's guess (PET-MAD or PET-OMat) where that lies near the starting structure, and from the starting structure too where the guess goes far. A few collinear magnetic orders are tried wherever a moment survives, and the relaxation keeps the starting symmetry unless such an order lowers it. All this is at 0 K, for perfectly ordered crystals, without zero-point energy, spin–orbit coupling, a Hubbard U or long-range dispersion forces."}, "caution": "Some of these results are doubtful; see the notes after them.", "values": {"volume_Å3_per_atom": 40.96, "density_g_per_cm3": 1.85, "formation_energy_eV_per_atom": -0.336, "band_gap_eV": 2.27, "least_direct_gap_eV": 2.27, "magnetic_order": "none"}, "structure": {"cell": {"a": 6.983, "b": 16.961, "c": 16.628, "beta": 93.39}, "sites": [["Ge", "4e", 0.1809, 0.1567, 0.2686], ["Ge", "4e", 0.1392, 0.6898, 0.7818], ["Ge", "4e", 0.3609, 0.1572, 0.7183], ["Ge", "4e", 0.3188, 0.504, 0.7307], ["S", "4e", 0.0995, 0.1726, 0.6327], ["S", "4e", 0.1324, 0.6879, 0.2285], ["S", "4e", 0.1334, 0.6035, 0.6785], ["S", "4e", 0.2284, 0.0493, 0.3477], ["S", "4e", 0.2712, 0.1034, 0.1516], ["S", "4e", 0.3665, 0.244, 0.8211], ["S", "4e", 0.3678, 0.0351, 0.7722], ["S", "4e", 0.4005, 0.674, 0.8674]], "relaxed_in": "revPBE", "starting_structure": "a measured one from the Crystallography Open Database", "before_relaxation": {"space_group": "P2_1/c", "cell": {"a": 6.72, "b": 16.101, "c": 11.436, "beta": 90.88}, "sites": [["Ge", "4e", 0.157, 0.1531, 0.2787], ["Ge", "4e", 0.1734, 0.6927, 0.7777], ["Ge", "4e", 0.3286, 0.1514, 0.7202], ["Ge", "4e", 0.3396, 0.5026, 0.7057], ["S", "4e", 0.0728, 0.1681, 0.6], ["S", "4e", 0.1687, 0.6773, 0.2141], ["S", "4e", 0.1767, 0.6091, 0.6236], ["S", "4e", 0.221, 0.037, 0.3774], ["S", "4e", 0.2708, 0.1126, 0.1067], ["S", "4e", 0.3274, 0.2436, 0.8631], ["S", "4e", 0.3339, 0.0255, 0.7989], ["S", "4e", 0.4211, 0.6684, 0.902]]}}, "measured": ["Measured at an unlisted temperature: a = 6.720 Å, b = 16.101 Å, c = 11.436 Å and β = 90.88° (Dittmar and Schäfer, Acta Crystallographica B 31, 2060, 1975; COD 2106673). The relaxed volume is 58.9% larger. In the measured cell, the relaxed fractional coordinates put the farthest atom 0.70 Å from its measured place. One Ge atom's 4 nearest S in the measured crystal lie at a mean of 2.21 Å, and in the relaxed one the same atoms lie at a mean of 2.26 Å. Either the calculation or the measurement may be at fault, since published coordinates are often much less sure than the cell."], "notes_on_the_results": {"notes": ["Relaxed GeS₂: space group P2_1/c, 48 atoms in the primitive cell, 40.96 Å³ per atom, 1.85 g/cm³", "Neighbours: Ge1, Ge2, Ge3 and Ge4 have 4 S at 2.25 to 2.27 Å [GeS₄ tetrahedron, angles 98 to 116°]. S1, S2, S3, S4, S5, S6, S7 and S8 have 2 Ge at 2.25 to 2.27 Å (82 to 102° apart). The shortest Ge–Ge distance is 2.97 Å.", "The strongest bonds, judged by their lengths, form layers, and the shortest contact between those is S–S at 5.31 Å.", "DFT ends in this structure from the starting structure.", "Formation energy: −0.336 eV per atom, from Ge (space group Fd-3m) and orthorhombic S₈ (space group Fddd).", "Magnetism: no moments survive from a start with parallel spins.", "Band gap (revPBE): 2.27 eV, direct, at Γ."], "on_the_method": {"caveats": ["Its layers, chains or molecules are all but unbound in this functional, so its volume probably depends on where the relaxation stopped."]}}, "run_times": {"this_calculation": ["The learned potential PET-MAD, first guess at the structure, which DFT may not use (48 atoms): 14 s on 4 vCPUs (Intel Xeon).", "revPBE single point, 2 runs (48 atoms, 8 k-points, spin-polarised): 12 s each on 16 vCPUs (AMD EPYC).", "revPBE relaxation, 7 runs (48 atoms): from 12 s (4 k-points, 2 steps) to 96 s (8 k-points, 19 steps) on 16 vCPUs, summing to 4.0 min.", "revPBE single point with band energies, 2 runs (48 atoms, 6 k-points): 31 s (bands at 30 k-points) and 64 s (bands at 72 k-points) on 16 vCPUs (AMD EPYC).", "Together these used 97 vCPU-minutes."]}}